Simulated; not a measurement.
{"formula": "MgNi2Al9", "space_group": "I4_1/amd", "property": "Bader charges", "method": {"name": "r²SCAN, with Bader's analysis of the density", "program": "our DFT code", "known_error": "In our tests on over 100 crystals, our DFT code's and VASP's mean charges of an element differed by 0.01 e in the median, and by about 0.3 e at most, in perchlorates, where our DFT code's match a calculation with all the electrons."}, "notes": ["Sites are numbered by element in the order of the structure's list, and are given only where an element's atoms differ by 0.05 e or more.", "A Bader charge is not an oxidation state: in a salt it's usually smaller, and in an alloy it also counts how the atoms share the space.", "Our own script averages the atoms' charges, and gives any maximum of the density on a bond between two like atoms of a non-metal or metalloid to those atoms.", "Electrons between the atoms, as in an electride, count as an atom's unless the density has a maximum there."], "values": {"mean_charges_e": {"Mg": 1.51, "Ni": -3.13, "Al": 0.53}, "charges_of_unlike_sites_e": {"Al1": 0.71, "Al2": 0.5}, "mean_basin_volumes_Å3": {"Mg": 8.0, "Ni": 25.4, "Al": 14.3}}, "structure": {"origin_choice": 2, "cell": {"a": 10.677, "c": 6.573}, "sites": [["Mg", "4a", 0, 0.75, 0.125], ["Ni", "8d", 0, 0, 0.5], ["Al", "4b", 0, 0.25, 0.375], ["Al", "32i", 0.1217, 0.0583, 0.1812]], "relaxed_in": "r²SCAN", "starting_structure": "a calculated one from the Alexandria database"}, "ground_state": {"method": "r²SCAN", "program": "our DFT code", "energy_above_hull_meV_per_atom": 81, "magnetic_order": "none"}, "notes_on_the_results": {"notes": ["The remaining notes are on the crystal's structure and ground state.", "Another structure of this formula, one built by analogy in space group P6/mmm, lies 42 meV per atom below the crystal."]}, "run_times": {"this_property": ["Our DFT code, r²SCAN single point with Bader charges (24 atoms, 256 k-points): 22 s on 16 vCPUs (AMD EPYC)."]}}